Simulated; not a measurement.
{"formula": "Rb2CdHf3O8", "space_group": "R3m", "property": "spin–orbit splittings at the band edges", "method": {"name": "r²SCAN with spin–orbit coupling", "program": "dft", "known_error": "In our tests on 11 semiconductors with no atom heavier than tellurium, r²SCAN's split-off energies were typically 5% under the measured ones (in Carrier and Wei, arXiv:cond-mat/0403409), while its gaps are usually too narrow, and its spin splittings have had only one test against measurement (Sakano et al., arXiv:1205.3005)."}, "notes": ["The bands, and so the gap, were made self-consistent with spin–orbit coupling, with no atom moved.", "Coordinates of k are in the reciprocal axes of the conventional cell.", "The remaining notes are on the crystal's structure and ground state.", "The gap in r²SCAN is typically 20 to 30% too narrow, by our tests."], "values": {"r²SCAN_gap_without_the_coupling_eV": 3.87, "r²SCAN_gap_with_the_coupling_eV": 3.86, "valence_top_at": "zone-boundary point k = (0.5, 0, 0.5)", "conduction_bottom_at": "Γ", "valence_spin_splitting_meV": 0, "valence_spin_splitting_coefficient_α_eV_Å": "under 0.05", "conduction_spin_splitting_meV": 0, "conduction_spin_splitting_coefficient_α_eV_Å": "under 0.05"}, "structure": {"cell": {"a": 6.499, "c": 20.436}, "sites": [["Rb", "3a", 0, 0, 0], ["Rb", "3a", 0, 0, 0.3542], ["Cd", "3a", 0, 0, 0.5233], ["Hf", "9b", 0.1664, 0.8336, 0.8329], ["O", "3a", 0, 0, 0.2183], ["O", "3a", 0, 0, 0.7821], ["O", "9b", 0.1557, 0.8443, 0.1172], ["O", "9b", 0.1858, 0.8142, 0.5544]], "relaxed_in": "r²SCAN", "starting_structure": "a calculated one from the Alexandria database"}, "ground_state": {"method": "r²SCAN", "program": "dft", "energy_above_hull_meV_per_atom": 69, "magnetic_order": "none"}, "notes_on_the_results": {"notes": ["Without the coupling, neither edge is a threefold level that lies clear of the other bands, so no split-off energy is given.", "Spins at the valence edge: the band's two branches lie within 1 meV of each other. Near the zone-boundary point k = (0.5, 0, 0.5) they have no splitting that is linear in k, or one with a coefficient under 0.05 eV Å. The fit gives about 0.023, which is too small to be resolved here.", "Spins at the conduction edge: the band's two branches lie within 1 meV of each other. Near Γ they have no splitting that is linear in k, or one with a coefficient under 0.05 eV Å. The fit gives about 0.015, which is too small to be resolved here."]}, "run_times": {"this_property": ["r²SCAN+SOC single point with band energies (14 atoms, 50 k-points, with a search for the band edges over many further k-points): 50 s on 16 vCPUs (Intel Xeon)."]}}